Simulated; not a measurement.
{"formula": "Cu2CdSiSe3S", "space_group": "Cm", "property": "Seebeck coefficient against doping and temperature", "of": {"carriers": "electrons"}, "method": {"name": "Boltzmann equation at a constant relaxation time, on r²SCAN's bands with spin–orbit coupling", "program": "The DFT code and BoltzTraP2 26.3.1", "known_error": "In our tests on 18 doped crystals with gaps under 1 eV in r²SCAN, it missed 76 measured coefficients by 24 μV/K in the median, and nine in ten by under 100."}, "notes": ["BoltzTraP2 interpolated the bands from 539 k-points that symmetry leaves distinct, and misses further points near the edges by about 1 meV.", "Each mass is that of one parabolic band with as many electrons and the same conductivity or Seebeck coefficient. Those are of the electrons alone, and count the undoped crystal's own among them.", "The values without an axis are for grains of all orientations side by side. In so low a symmetry the axes are the conductivity's principal ones, which are found anew at each doping and temperature.", "While one sign of carrier conducts, the coefficient depends on how the relaxation time changes with energy, and not on its length. The second set of values has scattering in proportion to the density of states, which in doped crystals missed measurements by more, nearly always falling short, and sometimes had the wrong sign.", "Doping only moves the Fermi level in the static crystal's bands, which is crude at 10²¹ per cm³. Phonon drag and polarons are left out, and whether the crystal can be so doped or so heated isn't calculated.", "The remaining notes are on the crystal's structure and ground state.", "r²SCAN puts Cu's and Ag's filled d levels too high, so such a compound's gap is typically 0.6 to 1.1 eV too narrow, and can close."], "caution": "Some of these results are doubtful; see the notes after them.", "values": {"net_doping_per_cm3": [1e+18, 1e+19, 1e+20, 1e+21], "seebeck_coefficient_microvolt_per_K": {"300 K": [-246, -91, -26, null], "600 K": [-339, -160, -56, null], "900 K": [-389, -213, -91, null]}, "seebeck_coefficient_with_scattering_by_density_of_states_microvolt_per_K": {"300 K": [-194, -52, -4, null], "600 K": [-278, -104, -7, null], "900 K": [-328, -146, -15, null]}, "seebeck_coefficient_by_axis_microvolt_per_K": {"best conducting": {"300 K": [-246, -91, -28, null], "600 K": [-339, -160, -59, null], "900 K": [-389, -215, -98, null]}, "second": {"300 K": [-246, -91, -26, null], "600 K": [-339, -160, -54, null], "900 K": [-388, -213, -89, null]}, "third": {"300 K": [-246, -91, -25, null], "600 K": [-339, -160, -53, null], "900 K": [-389, -212, -84, null]}}, "conductivity_over_relaxation_time_1e18_per_ohm_m_s": {"300 K": [0.18, 1.6, 11, null], "600 K": [0.16, 1.5, 11, null], "900 K": [0.15, 1.4, 10, null]}, "conductivity_over_relaxation_time_by_axis_1e18_per_ohm_m_s": {"best conducting": {"300 K": [0.19, 1.7, 12, null], "600 K": [0.17, 1.6, 11, null], "900 K": [0.16, 1.5, 11, null]}, "second": {"300 K": [0.19, 1.7, 11, null], "600 K": [0.17, 1.6, 11, null], "900 K": [0.16, 1.4, 10, null]}, "third": {"300 K": [0.17, 1.5, 9.9, null], "600 K": [0.15, 1.4, 9.7, null], "900 K": [0.14, 1.3, 9.2, null]}}, "undoped_seebeck_coefficient_microvolt_per_K": {"600 K": -530, "900 K": -350}, "undoped_seebeck_coefficient_with_scattering_by_density_of_states_microvolt_per_K": {"600 K": -729, "900 K": -465}, "undoped_seebeck_coefficient_by_axis_microvolt_per_K": {"best conducting": {"600 K": -476, "900 K": -329}, "second": {"600 K": -543, "900 K": -350}, "third": {"600 K": -580, "900 K": -375}}, "undoped_conductivity_over_relaxation_time_1e18_per_ohm_m_s": {"600 K": 0.00093, "900 K": 0.034}, "undoped_conductivity_over_relaxation_time_by_axis_1e18_per_ohm_m_s": {"best conducting": {"600 K": 0.001, "900 K": 0.036}, "second": {"600 K": 0.00094, "900 K": 0.035}, "third": {"600 K": 0.00085, "900 K": 0.031}}, "undoped_carriers_of_each_sign_per_cm3": {"600 K": 4900000000000000.0, "900 K": 2e+17}, "fermi_level_above_the_conduction_band_bottom_eV": {"300 K": [0.0, 0.11, 0.4, null], "600 K": [-0.07, 0.08, 0.39, null], "900 K": [-0.16, 0.04, 0.37, null]}, "conductivity_mass_in_electron_masses": {"300 K": [0.15, 0.17, 0.26, null], "600 K": [0.17, 0.18, 0.27, null], "900 K": [0.19, 0.2, 0.28, null]}, "seebeck_mass_in_electron_masses": {"300 K": [0.14, 0.15, 0.19, null], "600 K": [0.15, 0.16, 0.2, null], "900 K": [0.16, 0.17, 0.23, null]}, "highest_power_factor_over_relaxation_time_1e10_W_per_m_K2_s": {"300 K": 1.5, "600 K": 4.0, "900 K": 11}, "doping_at_that_power_factor_per_cm3": {"300 K": 5e+18, "600 K": 2e+20, "900 K": 2e+20}, "seebeck_coefficient_at_that_power_factor_microvolt_per_K": {"300 K": -132, "600 K": -52, "900 K": -83}, "with_a_coefficient_of_at_least_100_microvolt_per_K": {"highest_power_factor_over_relaxation_time_1e10_W_per_m_K2_s": {"600 K": 4.0, "900 K": 7.9}, "doping_at_that_power_factor_per_cm3": {"600 K": 1e+19, "900 K": 7e+19}, "seebeck_coefficient_at_that_power_factor_microvolt_per_K": {"600 K": -135, "900 K": -101}}, "gap_of_these_bands_eV": 0.89}, "structure": {"cell": {"a": 7.996, "b": 8.022, "c": 6.658, "beta": 126.3}, "sites": [["Cu", "4b", 0, 0.2357, 0], ["Cd", "2a", 0.4883, 0, 0.4791], ["Si", "2a", 0.9994, 0, 0.4806], ["Se", "2a", 0.6423, 0, 0.2172], ["Se", "4b", 0.1274, 0.2235, 0.7484], ["S", "2a", 0.0897, 0, 0.2321]], "relaxed_in": "r²SCAN", "starting_structure": "a calculated one from the Open Quantum Materials Database"}, "ground_state": {"method": "r²SCAN", "program": "dft", "energy_above_hull_meV_per_atom": 7, "magnetic_order": "none"}, "notes_on_the_results": {"notes": ["The undoped crystal's own electrons and holes change the coefficient by 10 μV/K or more up to 10¹⁸ per cm³ at 900 K, and the second set's often at heavier doping and lower temperature too. Those values hang on the gap, and on giving electrons and holes the same relaxation time. r²SCAN usually makes a gap too narrow. HSE06 gives these bands a gap of 1.64 eV.", "The bands have a gap of 0.89 eV, against a gap of 0.92 eV without spin–orbit coupling.", "Within 0.3 eV of their bottom, the conduction bands have minima at Γ (one valley).", "The undoped values hang on the gap, and the coefficient above all on the assumption that electrons and holes have the same relaxation time. At 600 K they hold only for a perfect crystal, since a real one's defects can outnumber so few carriers. At 300 K the gap is too wide for the sums to give them.", "A null Seebeck coefficient at one doping is where the Fermi level would lie over 0.5 eV beyond the gap, which wasn't calculated.", "The highest power factor is sought among the dopings of 10¹⁷ to 10²¹ per cm³ that give the coefficient the carriers' own sign, and leave the Fermi level within 0.5 eV of the gap. At 600 and 900 K it is still rising at one of those limits. At 600 and 900 K its coefficient is under 100 μV/K in size, so the carriers' own conduction of heat would leave a poor thermoelectric."]}, "run_times": {"this_property": ["r²SCAN+SOC single point with band energies, 4 runs (8 atoms, 5×5×5 k-mesh): from 25 s (bands at 25 k-points) to 85 s (bands at 231 k-points) on 16 vCPUs (AMD EPYC), summing to 3.5 min.", "BoltzTraP2, band interpolation and Boltzmann transport (8 atoms, 14 bands, 539 irreducible k-points): 36 s on 4 vCPUs (AMD EPYC).", "BoltzTraP2, band interpolation and search for valleys (8 atoms, 14 bands, 539 irreducible k-points): 30 s on 4 vCPUs (AMD EPYC).", "Together these used 60 vCPU-minutes."]}}